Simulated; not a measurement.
{"formula": "Li4GeO4", "space_group": "Cmcm", "property": "point defect", "of": {"defect": "F on O's site", "site": ["O", "8f", 0, 0.2042, 0.5067]}, "method": {"name": "HSE06 supercell at one k-point, with the atoms held where r²SCAN left them after a search in PBEsol, and corrected for its size", "program": "VASP 6.6.1, with our DFT code for the band gap and the permittivities, and pydefect 0.10.1 for the correction"}, "notes": ["Only the nearest neighbours are listed, so longer bonds may be left out.", "The remaining notes are on the crystal's structure and ground state.", "The gap in r²SCAN is typically 20 to 30% too narrow, by our tests."], "caution": "Some of these results are doubtful; see the notes after them.", "structure": {"cell": {"a": 7.754, "b": 7.307, "c": 6.038}, "sites": [["Li", "8e", 0.1612, 0, 0], ["Li", "8g", 0.1474, 0.2721, 0.25], ["Ge", "4c", 0, 0.6601, 0.25], ["O", "8f", 0, 0.2042, 0.5067], ["O", "8g", 0.1951, 0.5366, 0.25]], "relaxed_in": "r²SCAN", "starting_structure": "a measured one from the Crystallography Open Database"}, "values": {"host_band_gap_eV": 6.19, "stable_charges": [1, 0, -1], "transition_levels": [{"charges": "+1/0", "above_valence_band_eV": 4.44, "below_conduction_band_eV": 1.75}, {"charges": "0/-1", "above_valence_band_eV": 4.5, "below_conduction_band_eV": 1.69}]}, "ground_state": {"method": "r²SCAN", "program": "our DFT code", "energy_above_hull_meV_per_atom": 0, "magnetic_order": "none"}, "notes_on_the_results": {"notes": ["Charges from +1 to −1 were calculated, in a supercell of 72 atoms whose images lie 9.5 Å apart. There, at one mean-value k-point, away from Γ, VASP relaxed 13 defect structures with PBEsol, and then, with r²SCAN, the best at each charge that the defect held. A relaxation stops, often at its first step in the second functional, once it is predicted to gain under 4 meV more in the first or 8 meV in the second, and that gain is counted. One that runs out of steps may have up to 50 meV left. The size correction (after Kumagai and Oba) uses a static permittivity of 6.5 to 7.4 by axis. Of two sites it is on the one that is lowest at a charge of +1, by 0.10 eV in PBEsol. Its other charges were started only there, and on another site its levels may differ.", "VASP then ran HSE06 on three of the defect's structures and on the perfect cell, with the atoms held. Those are the states that were stable in r²SCAN or might become so, and the hybrid hasn't tested any other charge. The valence-band top is the perfect cell's highest level, moved by r²SCAN's step from its k-point to the true top, and the gap of 6.2 eV is HSE06's by our DFT code.", "As the Fermi level rises through the gap, the defect's charge goes from +1 to 0, then −1. (+1/0) lies 4.44 eV above the valence-band top and 1.75 eV below the conduction-band bottom. (0/−1) lies 4.50 eV above the valence-band top and 1.69 eV below the conduction-band bottom.", "Counting from the valence-band top, the study from r²SCAN's energies, in the same gap, has (+1/0) at 4.29 eV; (0/−1) at 4.49 eV.", "At a charge of +1, it has 1 Ge at 1.94 Å and 4 Li at 2.07 to 2.16 Å, where O had 1 Ge at 1.77 Å and 4 Li at 1.95 to 1.99 Å. At a charge of 0, with one unpaired electron and 41% of the atoms' spin on one Ge, it has 4 Li at 1.85 to 1.88 Å, where O had 1 Ge at 1.77 Å and 4 Li at 1.95 to 1.99 Å (of which 1 Ge is now 2.42 Å away), and lies 0.6 Å off the site. At a charge of −1, it has 4 Li at 1.77 to 1.81 Å, where O had 1 Ge at 1.77 Å and 4 Li at 1.95 to 1.99 Å (of which 1 Ge is now 2.78 Å away), and lies 1.1 Å off the site.", "The charge 0 is stable by only 0.03 eV, which is within this method's error, so it may not be stable at all. HSE06 often makes so wide a gap too narrow, by a few tenths of an eV or, in the widest, by over 2 eV, so levels may lie further from one edge or both than is given, and one just inside the true gap may be missed.", "The remaining notes are on the crystal's structure and ground state.", "Learned potentials relaxed some other structures of this formula and put them higher, and DFT didn't calculate them, so one may still be lower."], "on_the_method": {"known_error": "Twenty donors' levels were 0.13 eV from measured ones on average, but the eight deeper than 0.1 eV were 0.3 off and the worst 1.2."}}, "run_times": {"this_property": ["Our DFT code, r²SCAN single point (18 atoms, 60 k-points): 8 s on 4 vCPUs (Intel Xeon 6975P-C).", "Our DFT code, HSE06 single point (18 atoms, 32 k-points): 9 s on 16 vCPUs (AMD EPYC 9R45).", "Our DFT code, r²SCAN single point with band energies (18 atoms, 108 k-points, bands at 4 k-points): 9 s on 4 vCPUs (Intel Xeon 6975P-C).", "Our DFT code, r²SCAN DFPT Γ-point phonons, permittivity and Born charges with their ground state (18 atoms, 60 k-points, further k-points of its own for the field's response): 24 s on 16 vCPUs (AMD EPYC).", "pydefect, finite-size charge corrections, 14 runs: 1 to 3 s each on 4 vCPUs, summing to 30 s.", "Its runs, timed or not, include those on the perfect crystal, and the semilocal search for the defect's structures."]}}